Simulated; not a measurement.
{"formula": "CoPd3", "space_group": "R-3m", "property": "Bader charges", "method": {"name": "r²SCAN, with Bader's analysis of the density", "program": "our DFT code", "known_error": "In our tests on over 100 crystals, our DFT code's and VASP's mean charges of an element differed by 0.01 e in the median, and by about 0.3 e at most, in perchlorates, where our DFT code's match a calculation with all the electrons."}, "notes": ["Sites are numbered by element in the order of the structure's list, and are given only where an element's atoms differ by 0.05 e or more.", "A Bader charge is not an oxidation state: in a salt it's usually smaller, and in an alloy it also counts how the atoms share the space.", "Our own script averages the atoms' charges, and gives any maximum of the density on a bond between two like atoms of a non-metal or metalloid to those atoms.", "Electrons between the atoms, as in an electride, count as an atom's unless the density has a maximum there.", "The remaining notes are on the crystal's structure and ground state.", "r²SCAN puts the magnetic metals Cr, Fe and Co too low in energy beside many of their compounds, so one that has been made can seem unstable, most of all where that element is among its competing phases.", "r²SCAN can give a metal moments that are too large, or that the real one lacks, and can choose the wrong order."], "caution": "The crystal's structure or ground state is in some doubt; see the notes after the results.", "structure": {"cell": {"a": 2.718, "c": 26.373}, "sites": [["Co", "3a", 0, 0, 0], ["Pd", "3b", 0, 0, 0.5], ["Pd", "6c", 0, 0, 0.2552]], "relaxed_in": "r²SCAN", "starting_structure": "a guess, made by putting other elements into another crystal's structure, and relaxing or resizing it with learned potentials"}, "values": {"mean_charges_e": {"Co": 0.41, "Pd": -0.14}, "charges_of_unlike_sites_e": {"Pd1": -0.06, "Pd2": -0.18}, "mean_basin_volumes_Å3": {"Co": 11.2, "Pd": 15.0}}, "ground_state": {"method": "r²SCAN", "program": "our DFT code", "energy_above_hull_meV_per_atom": 30, "magnetic_order": "ferromagnetic"}, "notes_on_the_results": {"notes": ["The remaining notes are on the crystal's structure and ground state.", "Another structure of this formula, one from Alexandria in space group P4/mmm, lies 26 meV per atom below the crystal."]}, "run_times": {"this_property": ["Our DFT code, r²SCAN single point with Bader charges (4 atoms, 5,400 k-points, spin-polarised): 39 s on 16 vCPUs (AMD EPYC)."]}}